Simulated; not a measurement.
{"film": "Ni2Si", "face": "δ-Ni₂Si(100)", "precursor": "NiCl2", "co_reactants": ["SiHCl3", "H2"], "about": "A calculated cycle of thermal atomic layer deposition (ALD), in growth on one face of the film itself, so it says nothing of nucleation on another material. Its values are calculated, and use a measurement only where they say so. The precursor and the process may never have been tried, and volatility wasn't calculated. * marks an adsorbed species, (g) a gas and (s) a solid. Formulas show which atoms are joined, and no multiple bonds.", "caveat": "In rev-vdW-DF2's tests of this slab with Cl, CO and an adatom, a finer k-mesh than the energies' moved an energy of adsorption by up to 0.007 eV (0.5%), a wider cell (where the site was the same) by 0.009 eV (0.7%), and more held layers by 0.07 eV (5.0%), where the percentages are of those energies' mean size. The film is taken to be this form of the crystal, though it may grow in another, or be amorphous.", "series": ["Thermal ALD on δ-Ni₂Si(100) with SiHCl3 and then H2, in which the metal's precursor changes", "Thermal ALD on δ-Ni₂Si(100) from NiCl2, in which the co-reactant changes", "Thermal ALD from NiCl2 and SiHCl3 and then H2, in which the film or its face changes"], "conditions": "NiCl2 at 10 Pa for 2 s, then SiHCl3 at 100 Pa for 10 s, then H2 at 100 Pa for 10 s, each followed by 5 s in vacuum. Single NiCl2 units are in equilibrium with larger molecules, which are taken to land as such units with no barrier.", "method": {"slab": "The slab was cut from the crystal at rev-vdW-DF2's lattice (a = 5.016, b = 3.715, c = 7.040 Å), and is 6.9 Å thick, with its lowest 44% of atoms held and Ni outermost. In rev-vdW-DF2 it had the lowest surface energy, by only 1 to 3%, of 57 endings of 9 low-index faces that aren't polar, each in its smallest cell, at chemical potentials midway between those of the film's equilibria with its two neighbouring solids.", "dft": "Plane-wave PAW DFT in our DFT code. Each adsorbed fragment and each step was calculated alone on a slab about 11 to 14 Å wide. Learned potentials proposed poses and paths, and rev-vdW-DF2 gave the structures and the adsorbates' harmonic vibrations. r²SCAN+rVV10, optB88-vdW and RPBE are single points on those. optB88-vdW is close kin to rev-vdW-DF2, so their agreement shows little. RPBE has no dispersion, and can leave a molecule unbound on those structures, which acts as a false barrier to its landing, so its kinetics means little for bulky precursors.", "network": "The steps were listed by rule: the loss of each ligand, the scissions of small fragments, chosen transfers of H and of ligands, and the ways to volatile products. A step outside that list may be faster. A metal complex or silane that any of our cycles doses is taken only in the pose in which it lands, even where a step makes it on the face. Some have a form that is lower by 0.2 to about 2 eV, so such a step can be far too slow.", "rates": "Harmonic transition-state theory, on the adsorbates' own modes less a saddle's lowest, with those under 50 cm⁻¹ raised to that, and ideal gases with their full entropy. There's no tunnelling, and equivalent paths count once. Diffusion and a molecule's landing in its adsorbed state are assumed to have no barrier. An atom joins or leaves a solid, with no barrier, as a bare adatom. On a flat face a lone one usually lies well above the solid, so the last ligand may leave more easily at a real step or island. A metal atom can also do so with one of the face's O, as at a kink, and in a further run with one halogen. Either can give etching, which may or may not be real. Where DFT's layers of a compound film's own elements, or of Al or Zn, gather into islands, atoms also pass straight between those and the solids, which can speed etching as well as growth, though a step's values are a lone adatom's. Other atoms first have to leave theirs.", "simulation": "Our own mean-field rate equations, with 15 sites a nm² and nothing fitted to measurements, ran from the clean face for up to 100 cycles. Residues can go on building up for thousands, so even a growth that isn't marked as still changing may later fall, or stop. By-products never return, one with a metal, Si or B but no C or H leaves no faster than its vapour pressure in that functional allows (where it isn't also a reactant, and the calculated solids and 100 Pa of O2 can make it up; RPBE's is often many powers of ten above the others', and can give false etching), and the face keeps its structure. In a cycle, residues stay on top and block the face, and a solid that their chemical potentials favour is only noted. The precursor was also run by itself, on the steps that all its cycles on this face share, and once more with its metal's carbides, nitrides, oxides and phosphides free to grow and one atomic layer of the film within reach. Any carbon of its own can also become graphite, with no barrier, in a third such run, and in no other. In those three its own O, and its N except on a nitride, are crowded as its other fragments are. No other solid has a surface of its own, so the model can miss the growth of an oxide that ends a real window. The cycles ended sooner only where they repeated exactly, or were very slow to integrate. Any others are marked as still changing if their deposit varied by over 5% plus 0.005 atoms a nm² in the last 30, unless they swing. A swing's mean can depend on the time steps. The metal and each calculated compound of the film's two elements can grow, with no barrier to nucleation or to mixing, though a bare metal atom reaches a compound only through its pure solid, and one atomic layer of the earlier film can react in each cycle, or in the whole of a reactant's run by itself. Many windows rest on that depth. Si or B that nothing takes up stays adsorbed, so its dose limits itself by assumption. Bare foreign adatoms that are under 1e-20 a site name no solid, unless the face also holds islands of them, or bare carbon chains.", "crowding": "A fragment's binding weakens as in DFT's layers of it, or of one with the same two or more atoms other than H, and steeply beyond the densest, which a small cell can make too sharp for a large ligand. Any other, and NH3, is raised by the layer's spreading pressure times its van der Waals footprint, and if it's volatile by at most its binding. Any attraction in DFT's layers is left out, unless single atoms gather into islands. A gas with a calculated vapour pressure counts as volatile above 1e-4 Pa, a sharp switch that can itself start or stop the growth. Only this cycle's own layers lend their curves, so another cycle on this face may crowd the same fragment differently. A molecule that may lie on top of the layer takes almost no room, so one that evaporates slowly can pile up past a layer. A metal complex's saddle is raised as its reactants are, and any other by the mean of its two sides. There are no hydrogen bonds between unlike species, so NH3 and H2O are hindered too much. In 5678 of our rev-vdW-DF2 calculations of a fragment or a saddle in a layer of another, made after this rule was chosen, the mean rise was 0.52 eV, and 0.80 eV by this rule, whose mean error was 0.50 eV (77% of the rises' mean size). 40% of those layers were of O, CO, Cl or F, and 75% on pure metals. A full layer can jam, since a step's products need their whole size in it, which can give a false lack of growth. Growth can be very sensitive to those sizes: making one residue 7% smaller cut one cycle's a hundredfold, and giving fragments that differ only in H their own sizes, in place of one, moved some onsets by over 200 K, in several functionals alike. The model also assumes that H crowds only H, that bare metal atoms crowd only each other, that a co-reactant's own O, N, halogen, Si, B, Al or Zn species crowd only each other (but for O beside a halide or oxide precursor), and that all the rest crowd each other. In DFT's layers those groups do crowd each other. The assumption stands in for a real layer's defects and for reactions on top of it, so the groups' amounts can add up to more than a real face holds. One further run has a single group."}, "checks_against_measurements": ["This model missed our pass mark against published processes (70% of each outcome right, and temperatures within 50 K, better than guessing their median and 75% in order). So did an earlier version, whose cases guided its changes. It ran at its own doses, on flat faces, and is fitted to no case, but wasn't built blind to any. Growth counted, self-limited or not, at any temperature that the paper tried, unless one foreign solid stayed favoured. The figures are rev-vdW-DF2's. Its new cases are too few for a pass. Of 6 processes that grew the metal, it grew it in 3, but all of those are just old cases with one more dose. In 6 that grew an oxide or a nitride, it grew no metal, but nothing else either. For 7 precursors, its temperatures of decomposition were a mean 219 K from the published ones (42% of the absolute temperature; +162 K with its sign), or 120 K (23%; +40 K) if their carbon can become graphite, against 85 K for guessing their median. Many of the published ones are only upper bounds, and one is disputed. On the old cases, which are no test of the changes, it grew the metal in 19 of the 24 that did (RPBE in 4, and rev-vdW-DF2 in 2 if every adsorbate crowds every other), and wrongly in 3 of the 11 that didn't. It was off by 78 K (16%; +58 K) in 18 lowest reported temperatures of growth, against 47 K for guessing, and by 267 K (50%; +255 K) in 8 of decomposition, or 126 K (24%; +37 K) with graphite, against 86 K. Temperatures outside 50 to 650 °C count as those ends, and without graphite 9 of the 15 precursors didn't decompose below 650 °C. Most of the processes that grew the metal burn the ligands of Ru, Rh or Ir, and none confirms the model's growth from a chloride, or of a silicide or an aluminide.", "Against the tabulated enthalpies of 26 whole reactions of 12 precursors (halides, carbonyls and RuO₄), for each molecule of precursor, the mean absolute error was 1.57 eV (47% of the mean size) in rev-vdW-DF2, 1.59 (47%) in r²SCAN+rVV10, 1.94 (57%) in optB88-vdW and 1.76 (52%) in RPBE. Every one was too far uphill in every method, so the methods' spread doesn't show this error. VASP repeated three of them in all but RPBE, and was a further 0.05 to 0.36 eV uphill (2% to 13% of the error). In rev-vdW-DF2, 93 differences between them of over 0.3 eV (5.1 on average) were 15% off, and 95% had the right sign. So rev-vdW-DF2 missed our pass mark (0.5 eV and 15%). For 3 that burn two precursors' ligands, the mean absolute error was 5.53 eV (8.9% of the mean size) in rev-vdW-DF2, 4.46 (7.1%) in r²SCAN+rVV10, 5.67 (9.1%) in optB88-vdW and 4.88 (7.8%) in RPBE. So rev-vdW-DF2 missed our pass mark (the same).", "Against 15 barriers of small molecules on Ru, Rh, Ir and NiAl, derived from measurements (three are those of functionals that match molecular beams, one of them RPBE), the mean absolute error was 0.41 eV (46% of the mean size) in rev-vdW-DF2, 0.50 (55%) in r²SCAN+rVV10, 0.35 (39%) in optB88-vdW and 0.16 (18%) in RPBE. On average rev-vdW-DF2 put the 7 from the gas 0.56 eV (77%) too low, the 5 splittings on the surface 0.29 eV (31%) too low and the 3 recombinations 0.28 eV (22%) too high. In rev-vdW-DF2, 29 differences between them of over 0.2 eV (0.87 on average) were 58% off, and 86% had the right sign. So rev-vdW-DF2 missed our pass mark (0.2 eV and 25%, with differences under 50% off and 85% right in sign). RPBE met it. Trends between faces are barely tested. No measured case had a halogen, a precursor or a large ligand, or was on Mo or a silicide.", "Against 9 binding energies of H, O and small molecules on Ru, Rh and Ir, derived from measurements, the mean absolute error was 0.33 eV (29% of the mean size) in rev-vdW-DF2, 0.49 (43%) in r²SCAN+rVV10, 0.33 (29%) in optB88-vdW and 0.29 (25%) in RPBE. In rev-vdW-DF2, all of them were too strong. RPBE's error is mostly that of NH₃ and two alkanes, which it binds too weakly or not at all. In rev-vdW-DF2, 7 differences between them of over 0.2 eV (0.61 on average) were 25% off, and 100% had the right sign. So rev-vdW-DF2 missed our pass mark (0.2 eV and 25%, with differences under 50% off and 85% right in sign). Trends between faces are barely tested. No measured case had a halogen, a precursor or a large ligand, or was on Mo or a compound."], "this_network": {"fragments": 23, "steps": {"with a saddle": 29, "with an estimated top": 1, "dropped, since a fragment of theirs falls apart by itself": 1}, "layers": 7}, "how_steps_are_given": "Each functional's list is the reaction energy and the barrier (electronic, in eV), and log10 of the rate constant per second at 200, 300 and 400 °C. All are for the bare face, and count from reactants that lie apart, so crowding changes them. A rate is the constant times each reactant's coverage, and a landing's is for one site at its dose's pressure. The bonds and the prefactor are rev-vdW-DF2's, and the prefactor goes with the electronic barrier at 300 °C. The lists of fastest steps rank only scissions, chosen transfers and desorption, and not additions or most other reverse steps, which may be faster.", "cycle": {"simulation": "rev-vdW-DF2's at 175 °C", "outcome": "self-limited growth; a dose converts or removes nearly all of the main solid within reach, so the amounts may depend on that assumed depth", "its last cycle's balance for each Ni atom, to two figures, without traces but with side reactions, which an endless supply of gas can make huge": "0.47 [NiCl2]2(g) + 0.07 NiCl2(g) + 3.3 SiHCl3(g) → 0.49 Ni2Si(s) + 2.8 SiCl4(g) + 0.081 Cl2(g) + 1.4 H2(g) + 0.58 HCl(g)", "route": "One closed route along that cycle's net flows, for one unit of Ni2Si. Others run beside it, so its net reaction needn't be the balance. On balance this route takes up no H2.", "net": {"reaction": "[NiCl2]2(g) + 8 SiHCl3(g) → Ni2Si(s) + 7 SiCl4(g) + 4 H2(g)", "electronic energy, and free energy at 200, 300 and 400 °C with each gas at 1 bar, in eV": {"rev-vdW-DF2": [-6.35, -6.49, -6.49, -6.49], "r²SCAN+rVV10": [-5.79, -5.94, -5.94, -5.94], "optB88-vdW": [-5.92, -6.06, -6.06, -6.07], "RPBE": [-4.93, -5.08, -5.08, -5.08]}, "agreement": "The functionals agree on the sign at 300 °C, where they differ by up to 1.41 eV, or 24% of its mean size.", "by_other_methods": {"about": "Enthalpy at 298 K, partly from measurement. The gases and the solid's free atoms are in each method, in Gaussians, with rev-vdW-DF2's vibrations. The atoms condense by their elements' measured enthalpies of sublimation (CRC Handbook, 2000), and a compound forms from its elements in rev-vdW-DF2. It has no spin–orbit coupling, whose lowering of a heavy atom would put deposition further downhill. No rate or simulation uses it. Against the tabulated enthalpies of 12 reductions of gaseous halides and oxides by H₂, the mean absolute error was 0.46 eV (20% of the mean size) in ωB97M-V, 0.55 (23%) in ωB97M(2) and 0.35 (15%) in CCSD(T). So ωB97M-V missed our pass mark (0.5 eV and 15%). On the 26 reactions by which the slabs' methods were checked, the mean absolute error was 0.72 eV (21% of the mean size) in ωB97M-V, 0.85 (25%) in ωB97M(2) and 0.32 (9.4%) in CCSD(T). On the 3 that burn ligands, the mean absolute error was 1.68 eV (2.7% of the mean size) in ωB97M-V, 1.68 (2.7%) in ωB97M(2) and 0.32 (2.1%) in CCSD(T) (on the 1 that gave a value). No scored case had Rh or Ir. The double hybrid ωB97M(2) can break down on Ni and Co complexes: it gives 4.0 eV for Ni(CO)4 → Ni + 4 CO, over twice CCSD(T)'s 1.9. No scored case had Co.", "enthalpy_at_25_°C_eV": {"ωB97M-V": -5.84, "ωB97M(2)": -5.4}}}, "doses": [{"dose": "NiCl2", "sum": "[NiCl2]2(g) → 2 NiCl2*", "steps": [{"step": "[NiCl2]2(g) → 2 NiCl2*", "rev-vdW-DF2": [-6.69, 0.0, 3.5, 2.4, 1.1], "r²SCAN+rVV10": [0.0], "optB88-vdW": [-6.52, 0.0, 3.4, 2.2, 0.9], "RPBE": [-4.82, 0.0, 0.0, -1.1, -2.0]}]}, {"dose": "SiHCl3", "sum": "2 NiCl2* + 8 SiHCl3(g) → Ni2Si(s) + 7 SiCl4(g) + 4 H2(g)", "steps": [{"step": "SiHCl3(g) → SiHCl3*", "times": "8", "rev-vdW-DF2": [-1.57, 0.0, 4.8, 4.8, 4.8], "r²SCAN+rVV10": [-1.81, 0.0, 4.8, 4.8, 4.8], "optB88-vdW": [-1.52, 0.0, 4.8, 4.8, 4.8], "RPBE": [-0.62, 0.0, 4.8, 4.8, 4.8]}, {"step": "SiHCl3* → SiCl3* + H*, with no saddle by assumption", "times": "8", "note": "Many starts of SiHCl3* fell apart as they relaxed on the learned potential PET-MAD, so the simulation lets it split and rejoin with no saddle, beside any path that has one. DFT didn't test that.", "reaction_energy_eV": {"rev-vdW-DF2": -0.25, "r²SCAN+rVV10": -0.22, "optB88-vdW": -0.24, "RPBE": -0.23}}, {"step": "SiCl3* → SiCl2* + Cl*", "rev-vdW-DF2": [-0.22, 0.22, 10.3, 10.7, 10.9], "r²SCAN+rVV10": [-0.31, 0.11, 11.4, 11.6, 11.7], "optB88-vdW": [-0.08, 0.37, 8.7, 9.3, 9.8], "RPBE": [-0.03, 0.39, 8.4, 9.1, 9.6], "bonds_at_the_saddle": "Si–Cl 2.92 Å", "log10_prefactor": 12.6}, {"step": "NiCl2* → NiCl* + Cl*", "times": "2", "rev-vdW-DF2": [-0.18, 0.22, 10.5, 10.9, 11.2], "r²SCAN+rVV10": [-0.25, 0.22, 10.4, 10.8, 11.1], "optB88-vdW": [-0.13, 0.24, 10.2, 10.7, 11.0], "RPBE": [-0.12, 0.22, 10.4, 10.8, 11.1], "bonds_at_the_saddle": "Ni–Cl 2.87 Å", "log10_prefactor": 12.8}, {"step": "SiCl2* → SiCl* + Cl*", "rev-vdW-DF2": [-0.13, 0.1, 11.6, 11.8, 11.9], "r²SCAN+rVV10": [-0.01, 0.17, 10.9, 11.2, 11.4], "optB88-vdW": [-0.16, 0.09, 11.8, 11.9, 12.0], "RPBE": [-0.35, 0.09, 11.7, 11.9, 12.0], "bonds_at_the_saddle": "Si–Cl 2.75 Å", "log10_prefactor": 12.7}, {"step": "SiCl* → Cl* + Si*", "rev-vdW-DF2": [-0.21, 0.32, 8.9, 9.5, 9.9], "r²SCAN+rVV10": [-0.26, 0.32, 9.0, 9.6, 10.0], "optB88-vdW": [-0.17, 0.35, 8.6, 9.2, 9.7], "RPBE": [0.03, 0.52, 6.8, 7.8, 8.4], "bonds_at_the_saddle": "Si–Cl 2.28 Å", "log10_prefactor": 12.3}, {"step": "NiCl* → Ni* + Cl*", "times": "2", "rev-vdW-DF2": [0.12, 0.25, 9.9, 10.3, 10.7], "r²SCAN+rVV10": [0.23, 0.35, 8.9, 9.5, 10.0], "optB88-vdW": [0.05, 0.2, 10.4, 10.8, 11.1], "RPBE": [0.07, 0.21, 10.3, 10.7, 11.0], "bonds_at_the_saddle": "Ni–Cl 3.02 Å", "log10_prefactor": 12.6}, {"step": "SiCl3* + Cl* → SiCl4*", "times": "7", "rev-vdW-DF2": [1.15, 1.55, -4.1, -1.2, 0.8], "r²SCAN+rVV10": [1.18, 1.62, -4.9, -1.9, 0.2], "optB88-vdW": [1.1, 1.54, -4.0, -1.1, 0.9], "RPBE": [1.02, 1.52, -3.9, -1.0, 1.0], "bonds_at_the_saddle": "Si–Cl 2.08 Å", "log10_prefactor": 12.4}, {"step": "SiCl4* → SiCl4(g)", "times": "7", "rev-vdW-DF2": [0.95, 0.95, 6.8, 8.4, 9.4], "r²SCAN+rVV10": [1.14, 1.14, 4.7, 6.6, 8.0], "optB88-vdW": [0.99, 0.99, 6.4, 8.0, 9.1], "RPBE": [-0.09, 0.0, 13.0, 13.1, 13.1], "log10_prefactor": 16.7}, {"step": "2 H* → H2*", "times": "4", "rev-vdW-DF2": [-0.04, 0.4, 9.3, 10.1, 10.7], "r²SCAN+rVV10": [-0.05, 0.37, 9.7, 10.4, 10.9], "optB88-vdW": [-0.09, 0.4, 9.4, 10.2, 10.7], "RPBE": [-0.01, 0.47, 8.7, 9.6, 10.2], "bonds_at_the_saddle": "H–H 1.59 Å", "log10_prefactor": 13.7}, {"step": "H2* → H2(g)", "times": "4", "rev-vdW-DF2": [0.58, 0.58, 9.0, 9.9, 10.6], "r²SCAN+rVV10": [0.73, 0.73, 7.4, 8.6, 9.5], "optB88-vdW": [0.52, 0.52, 9.7, 10.5, 11.1], "RPBE": [0.37, 0.37, 11.2, 11.7, 12.1], "log10_prefactor": 15.0}, {"step": "Ni* → Ni(s)", "times": "2", "reaction_energy_eV": {"rev-vdW-DF2": -0.06, "r²SCAN+rVV10": -0.2, "optB88-vdW": -0.02, "RPBE": 0.08}}, {"step": "1/2 Ni(s) + Si* → 1/2 NiSi2(s)", "times": "4", "reaction_energy_eV": {"rev-vdW-DF2": -0.05, "r²SCAN+rVV10": -0.16, "optB88-vdW": -0.03, "RPBE": 0.04}}, {"step": "2/3 NiSi2(s) → 1/3 Ni2Si(s) + Si*", "times": "3", "reaction_energy_eV": {"rev-vdW-DF2": -0.32, "r²SCAN+rVV10": -0.2, "optB88-vdW": -0.32, "RPBE": -0.39}}]}]}, "competing_reactions": {"fastest_steps_of_each_reactant_and_ligand": {"NiCl2*": [{"step": "NiCl2* → NiCl* + Cl*", "values": "as above"}, {"step": "NiCl2* + Si* → NiCl* + SiCl*", "note": "Its top is the highest of several saddles.", "rev-vdW-DF2": [0.03, 0.25, 10.1, 10.5, 10.9], "r²SCAN+rVV10": [0.01, 0.23, 10.2, 10.6, 10.9], "optB88-vdW": [0.05, 0.25, 10.0, 10.5, 10.8], "RPBE": [-0.15, 0.32, 9.3, 9.9, 10.3], "bonds_at_the_saddle": "Ni–Cl 2.33 Å, Cl–Si 2.99 Å", "log10_prefactor": 12.7}, {"step": "NiCl2* + H* → NiCl* + HCl*", "rev-vdW-DF2": [0.89, 1.15, 3.5, 5.0], "r²SCAN+rVV10": [0.91, 1.25, 0.3, 2.6, 4.2], "optB88-vdW": [0.91, 1.16, 1.3, 3.4, 4.9], "RPBE": [0.83, 1.02, 2.8, 4.6, 5.9], "bonds_at_the_saddle": "Ni–Cl 4.22 Å, Cl–H 1.47 Å", "log10_prefactor": 13.6}, {"step": "NiCl2* → NiCl2(g)", "rev-vdW-DF2": [3.88, 3.88, -23.6, -16.5, -11.6], "r²SCAN+rVV10": [3.69, 3.69, -21.6, -14.9, -10.2], "optB88-vdW": [3.79, 3.79, -22.5, -15.7, -10.9], "RPBE": [2.74, 2.74, -11.5, -6.5, -3.1], "log10_prefactor": 17.6}], "SiHCl3*": [{"step": "SiHCl3* → SiCl3* + H*", "rev-vdW-DF2": [-0.25, 0.04, 12.9, 13.0, 13.0], "r²SCAN+rVV10": [-0.22, 0.06, 12.7, 12.8, 12.9], "optB88-vdW": [-0.24, 0.03, 13.0, 13.0, 13.0], "RPBE": [-0.23, 0.06, 12.6, 12.7, 12.8], "bonds_at_the_saddle": "Si–H 2.23 Å", "log10_prefactor": 13.3}, {"step": "SiHCl3* → SiHCl2* + Cl*", "rev-vdW-DF2": [-0.68, 0.26, 9.6, 10.1, 10.4], "r²SCAN+rVV10": [-0.83, 0.28, 9.4, 9.9, 10.3], "optB88-vdW": [-0.53, 0.28, 9.4, 9.9, 10.3], "RPBE": [-0.44, 0.3, 9.2, 9.7, 10.1], "bonds_at_the_saddle": "Si–Cl 2.37 Å", "log10_prefactor": 12.4}, {"step": "SiHCl3* → SiHCl3(g)", "rev-vdW-DF2": [1.57, 1.57, 0.3, 3.1, 5.0], "r²SCAN+rVV10": [1.81, 1.81, -2.3, 1.0, 3.2], "optB88-vdW": [1.52, 1.52, 0.9, 5.4], "RPBE": [0.62, 0.62, 10.4, 11.4, 12.1], "log10_prefactor": 16.9}], "H2*": [{"step": "H2* → 2 H*", "rev-vdW-DF2": [0.04, 0.44, 9.3, 10.0, 10.5], "r²SCAN+rVV10": [0.05, 0.41, 9.6, 10.2, 10.7], "optB88-vdW": [0.09, 0.48, 8.9, 9.6, 10.2], "RPBE": [0.01, 0.48, 8.9, 9.7, 10.2], "bonds_at_the_saddle": "H–H 1.59 Å", "log10_prefactor": 13.9}, {"step": "H2* → H2(g)", "values": "as above"}, {"step": "H2* + Cl* → HCl* + H*", "note": "Its top isn't a converged saddle, but is held where a learned potential's was.", "rev-vdW-DF2": [1.11, 1.12, 2.2, 4.1, 5.4], "r²SCAN+rVV10": [1.2, 1.24, 1.0, 3.1, 4.6], "optB88-vdW": [1.12, 1.16, 1.8, 3.8, 5.1], "RPBE": [0.95, 1.06, 2.9, 4.6, 5.9], "log10_prefactor": 14.0}]}, "the_precursor_alone": {"about": "One dose and purge of the precursor on the clean face at 400 °C, in rev-vdW-DF2's simulation.", "gases_given_off_less_taken_up_per_nm2": {"NiCl2(g)": -29, "Cl2(g)": 16, "SiCl4(g)": 5.0, "[NiCl2]2(g)": -0.12}, "left_on_each_nm2": {"Ni*": 3.8, "NiCl2*": 3.4, "Cl*": 0.57, "NiCl*": 0.13}, "doubt": "For its gases to leave at 400 °C, the model's crowding has to weaken their binding: Cl2's by at least 2.0 eV. On a real face they may stay, or react in another way.", "one_of_its_routes": "NiCl2(g) → Ni(s) + Cl2(g)", "steps": [{"step": "NiCl2(g) → NiCl2*", "rev-vdW-DF2": [-3.88, 0.0, 3.4, 3.8, 3.8], "r²SCAN+rVV10": [-3.69, 0.0, 3.2, 3.8, 3.8], "optB88-vdW": [-3.79, 0.0, 3.5, 3.8, 3.8], "RPBE": [-2.74, 0.0, 3.9, 3.8, 3.8]}, {"step": "NiCl2* → NiCl* + Cl*", "values": "as above"}, {"step": "NiCl* → Ni* + Cl*", "values": "as above"}, {"step": "2 Cl* → Cl2(g)", "note": "No minimum was found for Cl2*, whose pieces stand for it.", "rev-vdW-DF2": [4.29, 4.29, -29.4, -21.6, -16.1], "r²SCAN+rVV10": [4.76, 4.76, -34.3, -25.7, -19.6], "optB88-vdW": [4.29, 4.29, -29.3, -21.5, -16.0], "RPBE": [3.57, 3.57, -21.7, -15.2, -10.7], "log10_prefactor": 16.2}, {"step": "Ni* → Ni(s)", "values": "as above"}]}, "by_thermodynamics": {"about": "Each reactant's most favourable overall reaction by itself or with the film, whatever its rate, among the calculated solids and this network's gases, by rev-vdW-DF2's free energy at 300 °C.", "NiCl2": {"reaction": "55/14 Ni2Si(s) + NiCl2(g) → 2/7 Ni31Si12(s) + 1/2 SiCl4(g)", "electronic energy, and free energy at 200, 300 and 400 °C with each gas at 1 bar, in eV": {"rev-vdW-DF2": [-2.46, -1.95, -1.85, -1.75], "r²SCAN+rVV10": [-2.12, -1.62, -1.51, -1.41], "optB88-vdW": [-2.48, -1.97, -1.86, -1.76], "RPBE": [-1.92, -1.41, -1.31, -1.21]}, "agreement": "The functionals agree on the sign at 300 °C, where they differ by up to 0.55 eV, or 34% of its mean size."}, "SiHCl3": {"reaction": "1/4 Ni2Si(s) + SiHCl3(g) → 1/2 NiSi(s) + 3/4 SiCl4(g) + 1/2 H2(g)", "electronic energy, and free energy at 200, 300 and 400 °C with each gas at 1 bar, in eV": {"rev-vdW-DF2": [-0.1, -0.16, -0.17, -0.18], "r²SCAN+rVV10": [-0.08, -0.15, -0.16, -0.17], "optB88-vdW": [-0.07, -0.13, -0.14, -0.15], "RPBE": [0.0, -0.07, -0.07, -0.08]}, "agreement": "The functionals agree on the sign at 300 °C, where they differ by up to 0.10 eV, or 74% of its mean size."}, "H2": "none"}, "decomposition_in_the_gas": {"method": "Single points in Gaussian bases in our DFT code, on PBE0-D3(BJ) structures, for the single steps that a search with the learned potential OrbMol-v2 found likeliest. Saddles have transition-state theory's rates, and bonds that break without one a ceiling, from rejoining at every collision. The rates are for 10 Pa of the vapour in 100 Pa of N2, and are forward ones alone, so less is lost where the products rejoin. Surfaces, chains and routes of several steps aren't counted, and can be far faster. Against 5 measured rates of silanes' and aluminium alkyls' eliminations at high pressure, the rates were off by a mean factor of 18.1 in ωB97M-V, 19.8 in PBE0-D3(BJ) and 86.0 in r²SCAN-D4. As free-energy barriers, in ωB97M-V, 8 differences between them of over 0.2 eV (0.68 on average) were 29% off, and 100% had the right sign. So ωB97M-V missed our pass mark (tenfold, with differences under 50% off and 85% right in sign). No transition metal's rate was checked, nor the slowing at low pressure. These rates aren't in the simulation.", "NiCl2": {"fastest_at_400_°C": "NiCl2 → NiCl + Cl", "doubts": ["These are the rates of the route through single NiCl2 alone, and neither the vapour's rate nor a ceiling on it: at 300 °C it's mostly oligomers, which may decompose far faster by themselves."], "log10 of the calculated channels' forward rate per second at 200, 300 and 400 °C": {"ωB97M-V": [-29.8, -21.9, -16.8], "PBE0-D3(BJ)": [-31.4, -23.2, -17.9], "r²SCAN-D4": [-35.1, -26.2, -20.6], "ωB97M(2)": [-28.6, -20.9, -16.0], "CCSD(T)": [-32.5, -24.1, -18.7]}, "notes_on_the_results": {"doubts": ["The splitting of Ni2Cl4 isn't counted as decomposition. In ωB97M-V, under 0.1% of the formula units in 10 Pa are single NiCl2 at 100 °C, and 96.7% at 400 °C. The total lacks their reactions with each other, and the oligomers' own channels."]}}, "SiHCl3": {"fastest_at_400_°C": "SiHCl3 → SiCl2 + HCl", "log10 of the calculated channels' forward rate per second at 200, 300 and 400 °C": {"ωB97M-V": [-18.0, -12.5, -8.6], "PBE0-D3(BJ)": [-16.2, -11.0, -7.4], "r²SCAN-D4": [-15.6, -10.5, -7.0], "ωB97M(2)": [-18.8, -13.1, -9.2], "CCSD(T)": [-18.4, -12.8, -8.9]}}, "H2": {"fastest_at_400_°C": "H2 → 2 H", "log10 of a ceiling on the calculated channels' forward rate per second at 200, 300 and 400 °C": {"ωB97M-V": [-39.8, -31.6, -25.8], "PBE0-D3(BJ)": [-38.0, -30.1, -24.5], "r²SCAN-D4": [-39.4, -31.3, -25.6], "ωB97M(2)": [-39.8, -31.6, -25.8], "CCSD(T)": [-40.2, -31.9, -26.1]}}}}, "simulated_growth": {"about": "Simulated every 25 °C. Growth is the metal's atoms a nm² in the last cycle, and counts from 0.15. It's unlimited, as in chemical vapour deposition, if it's over 30 or if a dose of the precursor by itself still deposits over a quarter as much after 200 to 1,900 s of it, on the shared steps, which lack any traps or routes that this cycle's add. That deposit may then still be changing, by tenfold or more. What one reactant deposits otherwise is named at about that share, and etching is a net loss of the metal. Such rates assume an endless supply of gas. Self-limited growth needn't be saturated, since the cycle may clear the residues that stop a reactant by itself. A window is where growth is self-limited, the metal's share of the deposit is within 9 at.% of the film's, the precursor doesn't go on depositing with its residues, and no foreign solid is named. One is named only if it's favoured at the end of every dose (in unlimited growth, of the precursor's), among the elements and the incomplete set of compounds, nearly all binary, that were calculated. The face also has to hold over one atom a nm² of each of its foreign elements, even if only in whole ligands, so a solid may be favoured within a window too. Of several, the one that gains most for each of its atoms is named, though another may be more stable. All four functionals put every checked deposition from a halide, a carbonyl or RuO4 too far uphill, by about half of its enthalpy's mean size, so a lack of growth, or etching, may be false even where they agree.", "doubt": "For this halide the functionals may err downhill. rev-vdW-DF2's enthalpy of NiCl2(g) → Ni(s) + Cl2(g) at 25 °C is 0.29 eV, 63% under CCSD(T)'s 0.78 (which uses the metal's measured sublimation), and optB88-vdW's is near it. So their growth, above all by the precursor alone, may be false or begin too cold. Any metal from the precursor by itself grows at this compound face's rates, though it would soon cover the face, so such growth may be false. In rev-vdW-DF2 NiCl2's dose is over 10,000 times its vapour pressure at 50 to 275 °C, so it would probably just condense there. The model doesn't let it, so any growth there may be false. Growth counts as self-limited at 575 to 650 °C in r²SCAN+rVV10, though it's unlimited at a lower temperature. Only thresholds tell the two apart, so it may still rise in step with the dose. In rev-vdW-DF2 at 100 to 400 °C a dose converts or removes nearly all of the main solid in the one layer within reach, so with a deeper reach it might go on. Near or below the simulated amounts of Cl*, DFT's layers rebuild the face or react, so their saturation is unsure, and a real face may go on reacting. Whether rev-vdW-DF2 has a window rests on which adsorbates are assumed to crowd each other.", "rev-vdW-DF2": {"outcomes": {"50 to 75 °C": "self-limited growth, off the film's composition", "100 to 200 °C": "self-limited growth; a dose converts or removes nearly all of the main solid within reach, so the amounts may depend on that assumed depth", "225 to 250 °C": "self-limited growth, off the film's composition; a dose converts or removes nearly all of the main solid within reach, so the amounts may depend on that assumed depth", "300 °C": "unlimited growth, with solid NiCl2 favoured; a dose converts or removes nearly all of the main solid within reach, so the amounts may depend on that assumed depth", "325 to 650 °C": "unlimited growth; a dose converts or removes nearly all of the main solid within reach, so the amounts may depend on that assumed depth"}, "°C": [100, 150, 200, 250, 300, 350, 400], "Ni in a cycle": [2.6, 11, 19, 24, 33, 33, 37], "Si in a cycle": [1.3, 5.4, 13, 22, 16, 17, 18], "Ni from the precursor alone": [0, 0.089, 0.76, 3.0, 6.7, 11, 16]}, "r²SCAN+rVV10": {"outcomes": {"50 to 75 °C": "self-limited growth, off the film's composition, with solid NiCl2 favoured", "125 to 200 °C": "self-limited growth; a dose converts or removes nearly all of the main solid within reach, so the amounts may depend on that assumed depth", "225 to 275 °C": "self-limited growth, off the film's composition; a dose converts or removes nearly all of the main solid within reach, so the amounts may depend on that assumed depth", "300 °C": "unlimited growth, off the film's composition, with solid NiCl2 favoured; a dose converts or removes nearly all of the main solid within reach, so the amounts may depend on that assumed depth", "325 to 550 °C": "unlimited growth, off the film's composition; a dose converts or removes nearly all of the main solid within reach, so the amounts may depend on that assumed depth", "575 to 650 °C": "self-limited growth; a dose converts or removes nearly all of the main solid within reach, so the amounts may depend on that assumed depth"}, "°C": [100, 150, 200, 250, 300, 350, 400], "Ni in a cycle": [1.5, 5.9, 13, 19, 42, 45, 37], "Si in a cycle": [0.52, 2.9, 8.0, 20, 48, 73, 38], "Ni from the precursor alone": [0, 0, 0.02, 0, 0, 0, 0]}, "optB88-vdW": {"outcomes": {"50 to 100 °C": "self-limited growth, off the film's composition", "125 to 525 °C": "self-limited growth; a dose converts or removes nearly all of the main solid within reach, so the amounts may depend on that assumed depth", "550 to 650 °C": "unlimited growth; a dose converts or removes nearly all of the main solid within reach, so the amounts may depend on that assumed depth"}, "°C": [100, 150, 200, 250, 300, 350, 400], "Ni in a cycle": [0.99, 7.4, 15, 25, 22, 22, 23], "Si in a cycle": [0.25, 3.7, 7.5, 12, 11, 11, 11], "Ni from the precursor alone": [0, 0.03, 0.068, 0.3, 0.74, 2.4]}, "RPBE": {"outcomes": {"50 to 150 °C": "self-limited growth, off the film's composition", "200 to 400 °C": "self-limited growth; a dose converts or removes nearly all of the main solid within reach, so the amounts may depend on that assumed depth", "425 to 650 °C": "etching; a dose converts or removes nearly all of the main solid within reach, so the amounts may depend on that assumed depth"}, "°C": [100, 150, 200, 250, 300, 350, 400], "Ni in a cycle": [0.51, 1.5, 3.5, 5.4, 6.8, 6.5, 1.6], "Si in a cycle": [0, 0.15, 1.2, 2.5, 3.1, 2.8, 0.63], "Ni from the precursor alone": [0, 0, 0, 0, 0, 0, 0]}, "rev-vdW-DF2, if every adsorbate crowds every other": {"50 to 150 °C": "no growth of Ni2Si, with solid NiCl2 favoured", "175 to 300 °C": "unlimited growth, off the film's composition, with solid NiCl2 favoured", "325 to 375 °C": "unlimited growth, off the film's composition", "400 to 450 °C": "unlimited growth; a dose converts or removes nearly all of the main solid within reach, so the amounts may depend on that assumed depth", "475 to 650 °C": "unlimited growth"}, "rev-vdW-DF2, if a metal atom can join or leave the film with one halogen, as at a kink": {"50 to 75 °C": "self-limited growth, off the film's composition", "100 to 200 °C": "self-limited growth; a dose converts or removes nearly all of the main solid within reach, so the amounts may depend on that assumed depth", "225 to 250 °C": "self-limited growth, off the film's composition; a dose converts or removes nearly all of the main solid within reach, so the amounts may depend on that assumed depth", "275 °C": "self-limited growth; a dose converts or removes nearly all of the main solid within reach, so the amounts may depend on that assumed depth", "300 °C": "unlimited growth, with solid NiCl2 favoured; a dose converts or removes nearly all of the main solid within reach, so the amounts may depend on that assumed depth", "325 to 650 °C": "unlimited growth; a dose converts or removes nearly all of the main solid within reach, so the amounts may depend on that assumed depth"}}, "one_simulated_cycle": {"about": "Cycle 22 of rev-vdW-DF2's simulation at 175 °C, on each nm². Only the largest amounts are given.", "doses": [{"dose": "NiCl2", "gases_given_off_less_taken_up": {"[NiCl2]2(g)": -7.1, "SiCl4(g)": 6.2, "Cl2(g)": 1.2, "NiCl2(g)": -1.1, "SiCl2(g)": 0.013}, "left_after_its_purge": {"NiCl2*": 4.0, "Ni*": 2.0, "Cl*": 0.18}, "change_in_solids": {"Ni3Si(s)": 6.0, "Ni2Si(s)": -4.9, "Ni(s)": 0.17, "Ni3Si2(s)": -0.037, "Ni31Si12(s)": 0.037}}, {"dose": "SiHCl3", "gases_given_off_less_taken_up": {"SiHCl3(g)": -52, "SiCl4(g)": 36, "H2(g)": 25, "HCl(g)": 1.1, "SiCl2(g)": 0.38}, "left_after_its_purge": {"Cl*": 7.7, "SiCl*": 7.0, "SiCl2*": 0.15, "SiCl3*": 0.15, "Si*": 0.053}, "change_in_solids": {"Ni2Si(s)": 11, "Ni3Si(s)": -6.0, "NiSi(s)": 2.2, "Ni3Si2(s)": 0.33, "Ni(s)": -0.17}}, {"dose": "H2", "gases_given_off_less_taken_up": {"HCl(g)": 7.8, "H2(g)": -4.4, "SiHCl3(g)": 0.95}, "left_after_its_purge": {"Si*": 5.2, "Cl*": 2.4, "SiCl*": 2.3, "SiCl2*": 0.072}, "change_in_solids": {"NiSi(s)": -2.1, "Ni3Si2(s)": -0.24}}]}, "simulated_window_up_to_400_°C": {"rev-vdW-DF2": "100 to 200 and 275 °C", "r²SCAN+rVV10": "100 to 200 °C", "optB88-vdW": "125 to 400 °C", "RPBE": "175 to 400 °C", "agreement": "All have one, and share 175 to 200 °C.", "rev-vdW-DF2, if every adsorbate crowds every other": "none", "rev-vdW-DF2, if a metal atom can join or leave the film with one halogen, as at a kink": "100 to 200 and 275 °C", "caveat": "Within rev-vdW-DF2's window, a long dose of the precursor by itself favours solid NiCl2. So it would condense at this pressure.", "solids_within_a_cycle": "At 175 °C rev-vdW-DF2 favours solid NiCl2 after NiCl2, by 0.22 eV an atom. The model keeps such atoms on top, for another dose to remove, so a real film may be less pure, or that solid.", "self-limited growth, without the window's other conditions": {"rev-vdW-DF2": "50 to 275 °C", "r²SCAN+rVV10": "50 to 275 °C", "optB88-vdW": "50 to 400 °C", "RPBE": "50 to 400 °C"}}}